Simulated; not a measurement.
{"formula": "K2SnTeSe2", "space_group": "P-1", "property": "Mössbauer parameters", "of": {"nucleus": "119Sn"}, "method": {"name": "r²SCAN+rVV10", "program": "dft", "known_error": "In our tests its isomer shifts missed 27 measured ones by 0.12 mm/s on average, and its splittings were typically a quarter off, and too large for tin(II)."}, "notes": ["The parameters are for atoms at rest. Velocities are for the γ ray of 23.87 keV. The splitting has the sign of eQVzz, for the excited level's tabulated quadrupole moment Q of −132 mb (Stone, IAEA, INDC(NDS)-0833, 2021).", "The isomer shift is against CaSnO₃ or SnO₂, from the density at the nucleus by a straight line that is fitted to the measured shifts of 27 sites. How well it ranks similar crystals hasn't been tested.", "Spin–orbit coupling is left out, which can move the gradients at and beside Sn and Te. In our tests it moved some heavy elements' by next to nothing, and Bi's in Bi₂Se₃ by over half.", "Where the asymmetry is near 1, the signs and Vzz's axis say little.", "The remaining notes are on the crystal's structure and ground state.", "The gap in r²SCAN+rVV10 is typically 20 to 30% too narrow, by our tests."], "values": {"sites": {"Sn": {"isomer_shift_mm_per_s": 1.64, "quadrupole_splitting_mm_per_s": -1.1, "Vzz_1e21_V_per_m2": 11.9, "asymmetry": 0.85, "Vzz_axis": "at 82° to its shortest bond (to Se)"}}}, "structure": {"cell": {"a": 6.941, "b": 7.541, "c": 8.852, "alpha": 75.55, "beta": 77.47, "gamma": 68.44}, "sites": [["K", "2i", 0.1159, 0.2195, 0.0862], ["K", "2i", 0.3766, 0.5022, 0.3081], ["Sn", "2i", 0.3334, 0.0699, 0.6967], ["Te", "2i", 0.2624, 0.9387, 0.4458], ["Se", "2i", 0.1368, 0.4166, 0.7086], ["Se", "2i", 0.3497, 0.8116, 0.9371]], "relaxed_in": "r²SCAN+rVV10", "starting_structure": "a calculated one from the Open Quantum Materials Database"}, "ground_state": {"method": "r²SCAN+rVV10", "program": "dft", "energy_above_hull_meV_per_atom": 33, "magnetic_order": "none"}, "notes_on_the_results": {"notes": ["By Löwdin's projections, Sn's valence shell holds 1.29 s and 2.21 p electrons, of which the p orbital along the axis of Vzz holds 0.73 electrons, and the two across it 0.74 each on average. These counts move charge from anions to cations, so they compare only between sites with like neighbours, and to about 0.03 electron. In our tests an imbalance of under 0.2 electron followed the gradient poorly. In a few test crystals an s electron was worth about +3.6 mm/s of shift, and a p electron −0.4."]}, "run_times": {"this_property": ["r²SCAN+rVV10 single point with electric field gradients (12 atoms, 100 k-points): 21 s on 16 vCPUs (Intel Xeon).", "r²SCAN+rVV10 single point (12 atoms, 100 k-points): 31 s on 16 vCPUs (Intel Xeon).", "Together these used 14 vCPU-minutes."]}}